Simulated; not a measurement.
{"formula": "CsRb3Hg4Br12", "space_group": "R32", "property": "electric field gradients and quadrupole couplings", "method": {"name": "r²SCAN+rVV10", "program": "dft", "known_error": "These runs use's own PAW data, which differ from the ground state's."}, "notes": ["The gradients are for atoms at rest. Vzz is the tensor's principal value of largest size. A coupling is the size of eQVzz/h, for the isotope's tabulated quadrupole moment Q (Stone, IAEA, INDC(NDS)-0833, 2021). A site's number counts its element's sites in the structure's order.", "Spin–orbit coupling is left out, which can move the gradients at and beside Hg. In our tests it moved some heavy elements' by next to nothing, and Bi's in Bi₂Se₃ by over half.", "The remaining notes are on the crystal's structure and ground state.", "The gap of a halide in r²SCAN+rVV10 is typically 25 to 35% too narrow, by our tests."], "structure": {"cell": {"a": 16.698, "c": 11.524}, "sites": [["Cs", "3a", 0, 0, 0], ["Rb", "9d", 0.5241, 0, 0], ["Hg", "3b", 0, 0, 0.5], ["Hg", "9e", 0.4724, 0, 0.5], ["Br", "9e", 0.625, 0, 0.5], ["Br", "9e", 0.8477, 0, 0.5], ["Br", "18f", 0.0069, 0.1825, 0.1798]], "relaxed_in": "r²SCAN+rVV10", "starting_structure": "a calculated one from the Alexandria database"}, "values": {"sites": {"Cs": {"Vzz_1e21_V_per_m2": -0.042, "asymmetry": 0.0, "isotope": "133Cs", "quadrupole_coupling_size_MHz": 0.0034, "highest_NQR_line_MHz": 0.0007}, "Rb": {"Vzz_1e21_V_per_m2": -1.06, "asymmetry": 0.68, "isotope": "87Rb", "quadrupole_coupling_size_MHz": 3.41, "highest_NQR_line_MHz": 1.83}, "Hg1": {"Vzz_1e21_V_per_m2": 56.7, "asymmetry": 0.0, "Vzz_axis": "along c", "isotope": "201Hg", "quadrupole_coupling_size_MHz": 530, "highest_NQR_line_MHz": 265}, "Hg2": {"Vzz_1e21_V_per_m2": 55.9, "asymmetry": 0.03, "Vzz_axis": "along c", "isotope": "201Hg", "quadrupole_coupling_size_MHz": 523, "highest_NQR_line_MHz": 262}, "Br1": {"Vzz_1e21_V_per_m2": 38.7, "asymmetry": 0.1, "isotope": "79Br", "quadrupole_coupling_size_MHz": 289, "highest_NQR_line_MHz": 145}, "Br2": {"Vzz_1e21_V_per_m2": 38.1, "asymmetry": 0.1, "isotope": "79Br", "quadrupole_coupling_size_MHz": 284, "highest_NQR_line_MHz": 142}, "Br3": {"Vzz_1e21_V_per_m2": 38.9, "asymmetry": 0.08, "isotope": "79Br", "quadrupole_coupling_size_MHz": 290, "highest_NQR_line_MHz": 145}}}, "ground_state": {"method": "r²SCAN+rVV10", "program": "dft", "energy_above_hull_meV_per_atom": 142, "magnetic_order": "none"}, "notes_on_the_results": {"notes": ["We haven't compared a gradient at Hg1 and Hg2 with measurement, so the known error doesn't cover it."]}, "run_times": {"this_property": ["r²SCAN+rVV10 single point with electric field gradients (20 atoms, 54 k-points): 85 s on 4 vCPUs (Intel Xeon)."]}}